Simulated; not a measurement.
{"formula": "C6H5AsN2S2", "space_group": "P-1", "property": "electric field gradients and quadrupole couplings", "method": {"name": "r²SCAN+rVV10", "program": "dft", "known_error": "In our tests on 74 crystals, 83 quadrupole couplings of various elements lay typically 10% from the measured ones, and within 25% four times in five, though small ones can be far off."}, "notes": ["The gradients are for atoms at rest. Vzz is the tensor's principal value of largest size. A coupling is the size of eQVzz/h, for the isotope's tabulated quadrupole moment Q (Stone, IAEA, INDC(NDS)-0833, 2021). A site's number counts its element's sites in the structure's order.", "Our tests had no ²H, and no ¹⁴N in a molecule. Where water or a CH₃, NH₃ or NH₄ group turns, a measured coupling is an average, and can be far smaller."], "caution": "Some of these results are doubtful; see the notes after them.", "values": {"sites": {"C1": {"Vzz_1e21_V_per_m2": 3.1, "asymmetry": 0.06}, "C2": {"Vzz_1e21_V_per_m2": 3.04, "asymmetry": 0.04}, "C3": {"Vzz_1e21_V_per_m2": 3.16, "asymmetry": 0.06}, "C4": {"Vzz_1e21_V_per_m2": 3.25, "asymmetry": 0.05}, "C5": {"Vzz_1e21_V_per_m2": 2.43, "asymmetry": 0.55}, "C6": {"Vzz_1e21_V_per_m2": 3.32, "asymmetry": 0.08}, "H1": {"Vzz_1e21_V_per_m2": 2.79, "asymmetry": 0.07, "isotope": "2H", "quadrupole_coupling_size_MHz": 0.193, "highest_NQR_line_MHz": 0.148}, "H2": {"Vzz_1e21_V_per_m2": 2.81, "asymmetry": 0.07, "isotope": "2H", "quadrupole_coupling_size_MHz": 0.194, "highest_NQR_line_MHz": 0.149}, "H3": {"Vzz_1e21_V_per_m2": 2.79, "asymmetry": 0.07, "isotope": "2H", "quadrupole_coupling_size_MHz": 0.193, "highest_NQR_line_MHz": 0.148}, "H4": {"Vzz_1e21_V_per_m2": 2.85, "asymmetry": 0.04, "isotope": "2H", "quadrupole_coupling_size_MHz": 0.197, "highest_NQR_line_MHz": 0.149}, "H5": {"Vzz_1e21_V_per_m2": 2.89, "asymmetry": 0.05, "isotope": "2H", "quadrupole_coupling_size_MHz": 0.2, "highest_NQR_line_MHz": 0.152}, "As": {"Vzz_1e21_V_per_m2": -30.7, "asymmetry": 0.71, "Vzz_axis": "at 68° to its shortest bond (to N)", "isotope": "75As", "quadrupole_coupling_size_MHz": 231, "highest_NQR_line_MHz": 124}, "N1": {"Vzz_1e21_V_per_m2": 5.0, "asymmetry": 0.52, "isotope": "14N", "quadrupole_coupling_size_MHz": 2.47, "highest_NQR_line_MHz": 2.18}, "N2": {"Vzz_1e21_V_per_m2": 5.78, "asymmetry": 0.92, "isotope": "14N", "quadrupole_coupling_size_MHz": 2.86, "highest_NQR_line_MHz": 2.8}, "S1": {"Vzz_1e21_V_per_m2": 13.5, "asymmetry": 0.98, "isotope": "33S", "quadrupole_coupling_size_MHz": 22.7, "highest_NQR_line_MHz": 13.1}, "S2": {"Vzz_1e21_V_per_m2": 23.3, "asymmetry": 0.85, "isotope": "33S", "quadrupole_coupling_size_MHz": 39.1, "highest_NQR_line_MHz": 21.8}}}, "structure": {"cell": {"a": 5.029, "b": 8.313, "c": 9.779, "alpha": 101.22, "beta": 92.08, "gamma": 94.59}, "sites": [["C", "2i", 0.0796, 0.4898, 0.1758], ["C", "2i", 0.0835, 0.7298, 0.3603], ["C", "2i", 0.1313, 0.3448, 0.5822], ["C", "2i", 0.1357, 0.5844, 0.7669], ["C", "2i", 0.1877, 0.6478, 0.2385], ["C", "2i", 0.2418, 0.5014, 0.6466], ["H", "2i", 0.1614, 0.4241, 0.0818], ["H", "2i", 0.1713, 0.8512, 0.4114], ["H", "2i", 0.2112, 0.2807, 0.4872], ["H", "2i", 0.2192, 0.707, 0.816], ["H", "2i", 0.4091, 0.5608, 0.603], ["As", "2i", 0.4696, 0.7472, 0.1397], ["N", "2i", 0.255, 0.8872, 0.0658], ["N", "2i", 0.4335, 0.1088, 0.2831], ["S", "2i", 0.2369, 0.0628, 0.1513], ["S", "2i", 0.3627, 0.0299, 0.6859]], "relaxed_in": "r²SCAN+rVV10", "starting_structure": "a measured one from the Crystallography Open Database"}, "ground_state": {"method": "r²SCAN+rVV10", "program": "dft", "energy_above_hull_meV_per_atom": 341, "magnetic_order": "none"}, "notes_on_the_results": {"notes": ["By Löwdin's projections, As's p orbital along the axis of Vzz holds 1.22 electrons, and the two across it 0.74 each on average. These counts move charge from anions to cations, so they compare only between sites with like neighbours, and to about 0.03 electron. In our tests such counts followed large changes of a gradient, but not always those of about 10%.", "Where the asymmetry is near 1, Vzz's sign and axis say little.", "The remaining notes are on the crystal's structure and ground state.", "In our tests on crystals of molecules, so narrow a gap in r²SCAN+rVV10 was typically 25 to 40% narrower than HSE06's, which may itself be too narrow."]}, "run_times": {"this_property": ["r²SCAN+rVV10 single point with electric field gradients (32 atoms, 108 k-points): 15 s on 16 vCPUs (AMD EPYC).", "r²SCAN+rVV10 single point (32 atoms, 108 k-points): 24 s on 16 vCPUs (AMD EPYC).", "Together these used 10 vCPU-minutes."]}}